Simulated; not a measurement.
{"formula": "ZnAs2", "space_group": "I4_122", "property": "band gap", "method": {"name": "HSE06, without phonons or spin–orbit coupling, but for the values that name the coupling", "program": "dft", "known_error": "In our tests on 150 semiconductors to which it gave 1 to 4 eV, HSE06 missed the measured gap by 0.3 eV on average, and was up to about 1 eV too narrow in ionic ones."}, "notes": ["HSE06's band edges were sought on its k-mesh, at points where the ground state's bands lie at or near their edges, and where its own levels pointed to a narrower gap. So a place that symmetry doesn't fix is usually taken from those bands, and is only rough.", "Coordinates of k are in the reciprocal axes of the conventional cell."], "values": {"band_gap_eV": 1.07, "gap_type": "indirect", "valence_top_at": "zone-boundary point k = (1, 0, 0)", "conduction_bottom_at": "Γ", "least_direct_gap_eV": 1.49, "least_direct_gap_at": "near k = (1, 0, 0.33)", "band_gap_with_spin_orbit_eV": 1.06}, "measured": ["Measured on ZnAs2 (P21/c): band gap 0.9 eV (298 K).", "Measured on ZnAs2 (monoclinic, P21/c): band gap 1.05 eV (exciton optical spectroscopy).", "Measured on ZnAs2 (P21/c): band gap 0.92 eV.", "Measured on ZnAs2 (P21/c): band gap 1.05 eV (a direct gap, at an unstated temperature, from exciton absorption spectra)."], "structure": {"cell": {"a": 7.655, "c": 4.396}, "sites": [["Zn", "4a", 0, 0, 0], ["As", "8f", 0.4504, 0.25, 0.125]], "relaxed_in": "r²SCAN", "starting_structure": "a calculated one from the Alexandria database"}, "ground_state": {"method": "r²SCAN", "program": "dft", "energy_above_hull_meV_per_atom": 82, "band_gap_eV": 0.71, "magnetic_order": "none"}, "notes_on_the_results": {"notes": ["The gap with spin–orbit coupling is HSE06's, less the 0.01 eV that the coupling takes from the gap in r²SCAN on this structure.", "The remaining notes are on the crystal's structure and ground state.", "The crystal lies 82 meV per atom above another structure of this formula, a measured one (COD 2106677) in space group P2_1/c."]}, "run_times": {"this_property": ["HSE06 single point with band energies (6 atoms, 6×6×6 k-mesh, bands at 3 k-points): 47 s on 16 vCPUs (AMD EPYC).", "r²SCAN+SOC single point with band energies (6 atoms, 108 k-points, with a search for the band edges over many further k-points): 13 s on 16 vCPUs (AMD EPYC).", "Together these used 16 vCPU-minutes.", "Of these, the runs added for a study of the band edges with spin–orbit coupling (methods run: r²SCAN+SOC) used 3.5 vCPU-minutes.", "A calculation may also rest on runs that weren't added for it."]}}